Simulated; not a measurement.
{"fragment": "SiH3SiH2", "formula": "Si2H5", "covered_by": "PF3*, 5 in the cell, or 4.0 a nm²", "face": "tetragonal MoSi₂(112)", "about": "Part of a network of reactions for the thermal atomic layer deposition of MoSi2 on itself. The slab was cut from the crystal at rev-vdW-DF2's lattice (a = 3.215, c = 7.867 Å), and is 8.3 Å thick, with its lowest 57% of atoms held and Si outermost. In rev-vdW-DF2 it had the lowest surface energy of 19 endings of 9 low-index faces that aren't polar, each in its smallest cell, at chemical potentials midway between those of the film's equilibria with its two neighbouring solids. In rev-vdW-DF2's tests of this slab with Cl, CO and an adatom, a finer k-mesh than the energies' moved an energy of adsorption by up to 0.02 eV (1.8%), a wider cell (where the site was the same) by 0.03 eV (2.3%), and more held layers by 0.09 eV (7.4%), where the percentages are of those energies' mean size. Its outer atoms shift off their symmetric places, in patterns that lie within 0.02 eV a cell of one another. The film is taken to be this form of the crystal, though it may grow in another, or be amorphous.", "method": "Plane-wave PAW DFT in our DFT code. rev-vdW-DF2 made the structures and vibrations, from starts that learned potentials proposed, and r²SCAN+rVV10, optB88-vdW and RPBE are single points on those structures. optB88-vdW is close kin to rev-vdW-DF2, so their agreement shows little. RPBE has no dispersion, so it binds large fragments too weakly, to the slab and to each other. A star marks what is adsorbed. Energies are electronic, with no zero-point energy unless they say so. PET-MAD ran with D3 dispersion. The slab is Mo24Si60, with its lowest 48 atoms held, in a cell of 1.24 nm² by 27.5 Å, with a dipole correction. Its k-mesh is 2×2 shifted for structures and 3×3 for energies, which are extrapolated from a Gaussian smearing of 0.2 eV. Each energy had a search for lower electronic states. rev-vdW-DF2's also tested for a magnet, and the other methods have spin only where it found one. In a bond or a structure the slab's atoms are marked (s) and the layer's (l), and z is from the slab's highest atom under the layer alone. Atoms count as bonded within 1.22 times the sum of their covalent radii plus 0.1 Å, and hollows of different stacking aren't told apart. Wavenumbers are with the slab held still, so by the reduced mass the stretch of a bond to one of its atoms is too low, by up to about half where that atom is much the lighter. The layer is held still too, so the stretch of a heavy atom's bond to one of its light atoms can be several times too low. The layer's copies are spectators, and whatever the equation names is added to them. Every structure has that same count, which stay whole on the slab but are arranged anew, and its energy is taken against the layer alone, as its own search arranged it, which needn't be the lowest way. What is added can squeeze the spectators into the rest of a small cell, which can cost more than on a wide face at this coverage. Only a metal atom that is added, bare or in a complex, may bond to spectators, and not if one of its ligands is their like. Any other bond to one counts as another species, and so as another step. Whether such a layer would form, or last at a process's temperature, isn't tested here.", "the_layer_alone_in_rev-vdW-DF2": {"copies_by_their_bonds": {"P to 1 Si": 3, "P to 1 Mo and 1 Si": 2}}, "known_errors": ["Against 9 binding energies of H, O and small molecules on Ru, Rh and Ir, derived from measurements, the mean absolute error was 0.33 eV (29% of the mean size) in rev-vdW-DF2, 0.49 (43%) in r²SCAN+rVV10, 0.33 (29%) in optB88-vdW and 0.29 (25%) in RPBE. In rev-vdW-DF2, all of them were too strong. RPBE's error is mostly that of NH₃ and two alkanes, which it binds too weakly or not at all. In rev-vdW-DF2, 7 differences between them of over 0.2 eV (0.61 on average) were 25% off, and 100% had the right sign. So rev-vdW-DF2 missed our pass mark (0.2 eV and 25%, with differences under 50% off and 85% right in sign). Trends between faces are barely tested. No measured case had a halogen, a precursor or a large ligand, or was on Mo or a compound.", "That check is of clean faces. Among spectators only two values were checked, water's binding among O on Ru and CO's barrier to burning among O on Rh (with 0.44 of a layer, against the measured 0.5), and the mean absolute error was 0.18 eV (20% of the mean size) in rev-vdW-DF2, 0.33 (37%) in r²SCAN+rVV10, 0.18 (21%) in optB88-vdW and 0.27 (30%) in RPBE. These are too few for a pass.", "A lower arrangement may exist. A fragment that is no step's reactant has seldom had such a start.", "Of 161 random states and tops on covered faces, a search twice as long from another seed found one lower by over 0.1 eV for 29 (18%), by 1.12 eV at most, and only a higher one for 25. It found one for 1 of the 2 that had none.", "In 14 random cases with no spin in the narrower cells, VASP's r²SCAN+rVV10 gave the saddles' heights over their two ends within 0.008 eV of this program's on average (1.0% of their mean size), and 0.04 eV at worst."], "search": "The learned potential PET-MAD relaxed 68 starts, and then 32 changes to the lowest. Some were set aside, as a spectator rose out of contact with the slab (20 starts); it broke up (4 starts); a spectator broke up (2 starts); it bonded to a spectator (1 start); two spectators came within bonding distance (1 start). Another learned potential relaxed the lowest again. DFT relaxed 4 of the proposed structures.", "reaction": "2 SiH4(g) → SiH3SiH2* + 1.5 H2(g)", "its_energy_eV": {"covered": {"rev-vdW-DF2": -0.89, "r²SCAN+rVV10": -1.03, "optB88-vdW": -0.95, "RPBE": -0.07, "range": "0.96 eV, 131% of their mean size (0.14 eV without RPBE)", "signs": "agree"}, "clean": {"rev-vdW-DF2": -0.91, "r²SCAN+rVV10": -0.96, "optB88-vdW": -0.94, "RPBE": -0.37}}, "rise_from_the_clean_face_eV": {"rev-vdW-DF2": 0.02, "r²SCAN+rVV10": -0.07, "optB88-vdW": -0.01, "RPBE": 0.3, "range": "0.37 eV, of values near zero (0.09 eV without RPBE)", "signs": "differ, but only by RPBE's"}, "in_rev-vdW-DF2": {"bonded": "Si to 1 Si", "bonded_on_the_clean_face": "Si to 1 Si", "bonds_to_the_slab_Å": {"Si1–Si(s)": [2.38]}, "own_bonds_Å": {"Si1–H2": 1.5, "Si1–H3": 1.49, "Si1–Si4": 2.34, "Si4–H5": 1.49, "Si4–H6": 1.49, "Si4–H7": 1.5}, "bader_charge_e": 0.14, "bader_charges_e": {"Si1": 1.32, "H2": -0.62, "H3": -0.61, "Si4": 1.97, "H5": -0.64, "H6": -0.64, "H7": -0.64}, "work_function_eV": {"the_layer_alone": 4.79, "with_it": 4.68}, "wavenumbers_cm-1": "64 87 100 126 190 245 335 434 467 493 677 700 837 888 915 920 2140 2146 2157 2162 2212", "to_the_nearest_spectators_Å": ["H6–F(l) 2.56", "Si4–F(l) 3.28", "Si1–F(l) 3.33"], "structure_Å": "Si1 0.00 0.00 2.35; H2 -0.76 -1.29 2.32; H3 1.28 -0.26 3.08; Si4 -1.17 1.53 3.69; H5 -0.33 2.74 3.93; H6 -2.47 1.94 3.09; H7 -1.42 0.85 4.99; Si(s) 0.40 0.48 0.05; F(l) -4.32 3.31 1.97; F(l) -1.46 4.34 2.02; F(l) 3.24 -0.49 1.77"}, "doubts": ["Some of these results are doubtful; see the notes after them."], "notes_on_the_results": {"doubts": ["SiH3SiH2*, with the layer, moves an atom of the slab by about 1.3 Å, so it doesn't simply lie on the face as that was cut.", "In rev-vdW-DF2 1 of 4 starts of SiH3SiH2* didn't stay as they were. The lowest of those bonded to a spectator, or changed or pushed off one, 0.36 eV above the given state."]}, "run_times": ["a search for a fragment's layers with the learned potential PET-MAD (112 atoms): 2,084 s on 16 vCPUs (AMD EPYC).", "anneals by molecular dynamics, and relaxations with a learned potential, and not DFT (104 atoms): 115 s on one shared H100.", "relaxations with a learned potential, and not DFT, 2 runs (104 to 111 atoms): 2 s each on one shared H100.", "rev-vdW-DF2 relaxation of a slab in our DFT code, 9 runs (104 to 111 atoms): 87 to 426 s each on 16 vCPUs (AMD EPYC, Intel Xeon).", "rev-vdW-DF2 single point on a slab in our DFT code, with a search for lower electronic states, 6 runs (104 to 111 atoms): 51 to 736 s each on 16 vCPUs (AMD EPYC, Intel Xeon).", "a search for a fragment's poses with the learned potential PET-MAD (91 atoms): 142 s on 16 vCPUs (AMD EPYC).", "a search for a fragment's poses among spectators with the learned potential PET-MAD (111 atoms): 451 s on 16 vCPUs (Intel Xeon).", "r²SCAN+rVV10 single point on a slab in our DFT code, with a search for lower electronic states, 3 runs (104 to 111 atoms): 217 to 500 s each on 16 vCPUs (AMD EPYC, Intel Xeon).", "optB88-vdW single point on a slab in our DFT code, with a search for lower electronic states, 3 runs (104 to 111 atoms): 58 to 91 s each on 16 vCPUs (AMD EPYC, Intel Xeon).", "RPBE single point on a slab in our DFT code, with a search for lower electronic states, 3 runs (104 to 111 atoms): 36 to 65 s each on 16 vCPUs (AMD EPYC, Intel Xeon).", "rev-vdW-DF2 force constants of an adsorbate by finite differences in our DFT code, 2 runs (111 atoms): 551 to 572 s each on 16 vCPUs (Intel Xeon)."]}